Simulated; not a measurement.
{"formula": "KSn2I5", "space_group": "I4/mcm", "property": "spin–orbit splittings at the band edges", "method": {"name": "r²SCAN with spin–orbit coupling", "program": "dft", "known_error": "In our tests on 11 semiconductors with no atom heavier than tellurium, r²SCAN's split-off energies were typically 5% under the measured ones (in Carrier and Wei, arXiv:cond-mat/0403409), while its gaps are usually too narrow, and its spin splittings have had only one test against measurement (Sakano et al., arXiv:1205.3005)."}, "notes": ["The bands, and so the gap, were made self-consistent with spin–orbit coupling, with no atom moved.", "The crystal has an inversion, which with time reversal keeps every level twofold, so no band's spins are split.", "Coordinates of k are in the reciprocal axes of the conventional cell.", "The remaining notes are on the crystal's structure and ground state.", "The gap of a halide in r²SCAN+rVV10 is typically 25 to 35% too narrow, by our tests.", "With spin–orbit coupling a gap in r²SCAN+rVV10 is usually too narrow, so it needn't be nearer the real one than the gap without."], "structure": {"cell": {"a": 8.832, "c": 15.467}, "sites": [["K", "4a", 0, 0, 0.25], ["Sn", "8h", 0.1759, 0.6759, 0], ["I", "4c", 0, 0, 0], ["I", "16l", 0.1588, 0.6588, 0.3603]], "relaxed_in": "r²SCAN+rVV10", "starting_structure": "a calculated one from the Materials Project"}, "values": {"r²SCAN_gap_without_the_coupling_eV": 1.61, "r²SCAN_gap_with_the_coupling_eV": 1.49, "valence_top_at": "near k = (0.52, 0, 0.02)", "conduction_bottom_at": "zone-boundary point k = (0, 0, 1)", "valence_spin_splitting_meV": 0, "valence_spin_splitting_coefficient_α_eV_Å": 0, "conduction_spin_splitting_meV": 0, "conduction_spin_splitting_coefficient_α_eV_Å": 0}, "ground_state": {"method": "r²SCAN+rVV10", "program": "dft", "energy_above_hull_meV_per_atom": 4, "magnetic_order": "none"}, "notes_on_the_results": {"notes": ["Without the coupling, neither edge is a threefold level that lies clear of the other bands, so no split-off energy is given."]}, "run_times": {"this_property": ["r²SCAN single point, 2 runs (16 atoms): 8 s (16 k-points) and 18 s (75 k-points) on 4 vCPUs (AMD EPYC).", "r²SCAN single point with band energies, 2 runs (16 atoms, 16 k-points): 12 s (bands at 38 k-points) and 13 s (bands at 31 k-points) on 16 vCPUs (AMD EPYC).", "r²SCAN+SOC single point with band energies (16 atoms, 16 k-points, with a search for the band edges over many further k-points): 57 s on 16 vCPUs (AMD EPYC).", "Together these used 24 vCPU-minutes."]}}